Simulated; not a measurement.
{"formula": "Na2LiGaP2", "space_group": "Ibam", "property": "relaxed structure and formation energy", "method": {"name": "r²SCAN", "program": "dft", "known_error": "On compounds other than oxides and halides in our tests, it missed measured formation enthalpies by 0.06 eV per atom and volumes by 1.6% on average. Its competing phases and elements may have used any of our builds. Put on one zero, their energies agreed within 0.13 meV per atom in nine of ten, but about one magnetic run in fifty ended in another state."}, "notes": ["A learned potential took the relaxation's first steps, and DFT finished it. No distortion of lower symmetry was looked for, except any that an order of spins or orbitals brings, so the crystal may be unstable against one.", "The hull is built from a list of measured and predicted phases of these elements, in the same method. Most of those were relaxed by a learned potential and then loosely by DFT, which in a few left the potential's cell as it was.", "The gap in r²SCAN is typically 20 to 30% too narrow, by our tests."], "values": {"formation_energy_eV_per_atom": -0.654, "energy_above_hull_meV_per_atom": 22, "cohesive_energy_eV_per_atom": 2.88, "band_gap_eV": 1.28, "gap_is_direct": false, "least_direct_gap_eV": 1.48, "density_g_per_cm3": 2.67, "volume_Å3_per_atom": 19.14, "magnetic_order": "none", "dimensions_of_bonding": 3, "is_polar": false, "nearest_neighbours_Å": {"Ga–P": 2.42, "Li–P": 2.57, "Na–P": 2.94}, "neighbours": {"Na": "5 P at 2.94 to 3.16 Å and 2 Li at 3.12 Å [1 more P at 3.78 Å]", "Li": "4 P at 2.57 Å and 2 Ga at 2.85 Å [LiP₄ tetrahedron, angles 106 to 114°]", "Ga": "4 P at 2.42 Å, 2 Li at 2.85 Å and 2 Ga at 3.00 Å [GaP₄ tetrahedron, angles 104 to 115°]", "P": "2 Ga at 2.42 Å, 2 Li at 2.57 Å and 5 Na at 2.94 to 3.16 Å"}, "shortest_distances_of_other_pairs_Å": {"Li–Li": 3.0, "Na–Ga": 3.2, "Na–Na": 3.45}, "lowest_mixture_of_other_formulas": [{"formula": "Na3GaP2", "space_group": "P2_1/c", "share_of_atoms": 0.667, "formation_energy_eV_per_atom": -0.542, "structure_is_by_analogy": true}, {"formula": "Li3GaP2", "space_group": "Cmce", "share_of_atoms": 0.333, "formation_energy_eV_per_atom": -0.748, "structure_is_from": "our own calculations"}], "energy_above_that_mixture_meV_per_atom": -43}, "structure": {"cell": {"a": 5.706, "b": 13.435, "c": 5.992}, "sites": [["Na", "8j", 0.234, 0.1775, 0], ["Li", "4a", 0, 0, 0.25], ["Ga", "4b", 0.5, 0, 0.25], ["P", "8j", 0.2276, 0.3963, 0]], "relaxed_in": "r²SCAN", "before_relaxation": {"source": "a calculated one, made by putting other elements into a structure from the Materials Project or the Crystallography Open Database and relaxing it with the learned potential PET-OMat", "space_group": "Ibam", "cell": {"a": 5.735, "b": 13.509, "c": 6.062}, "sites": [["Na", "8j", 0.234, 0.1778, 0], ["Li", "4a", 0, 0, 0.25], ["Ga", "4b", 0.5, 0, 0.25], ["P", "8j", 0.2284, 0.396, 0]]}}, "notes_on_the_results": {"notes": ["Through its 5 P, Na shares edges with 8 Na, 2 Li and 2 Ga, and corners with 4 Na (Na–P–Na 142 to 143°), 6 Li and 6 Ga. Through its 4 P, Li shares edges with 4 Na, 2 Li and 2 Ga, and corners with 12 Na and 4 Ga. Through its 4 P, Ga shares edges with 4 Na, 2 Li and 2 Ga, and corners with 12 Na and 4 Li.", "The formation energy is relative to bcc Na, bcc Li, α-Ga and black P (measured enthalpies usually start from red P or else from white P, which lies higher).", "The crystal lies 22 meV per atom above another structure of this formula, one from OQMD in space group Cmce. That structure has a formation energy of −0.676 eV per atom and 18.9 Å³ per atom, and is listed with 24 atoms in its primitive cell. On its own mesh of k-points, that structure's gap is 1.9 eV in r²SCAN.", "No moments survive from a start with parallel spins.", "The band gap is indirect, from Γ to the zone-boundary point k = (0, 1, 0). The least direct gap lies at the zone-boundary point k = (0, 1, 0). Here k is in the reciprocal axes of the conventional cell."]}, "run_times": {"relaxation_and_ground_state": ["The learned potential PET-MAD, first guess at the structure, which DFT may not use (12 atoms): 18 s on 4 vCPUs (Intel Xeon).", "r²SCAN single point, 2 runs (12 atoms): 11 s (48 k-points, spin-polarised) and 12 s (160 k-points) on 4 vCPUs (Intel Xeon).", "r²SCAN relaxation (12 atoms, 48 k-points, 4 steps): 14 s on 4 vCPUs (Intel Xeon).", "r²SCAN single point with band energies, 2 runs (12 atoms, 48 k-points): 9 s (bands at 8 k-points) and 16 s (bands at 62 k-points) on 4 vCPUs (Intel Xeon).", "Together these used 5.3 vCPU-minutes."]}}